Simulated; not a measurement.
{"formula": "AcScNpO6", "space_group": "P-31c", "property": "Mössbauer parameters", "of": {"nucleus": "237Np"}, "method": {"name": "r²SCAN", "program": "dft", "known_error": "In our tests its isomer shifts missed 6 measured ones by 6 mm/s on average, of a range of 92."}, "notes": ["The parameters are for atoms at rest. They are calculated with harder PAW data than usual. Velocities are for the γ ray of 59.54 keV. They are calculated without the U, on the structure and in the magnetic order that r²SCAN+U gave. The coupling is eQVzz, for the ground level's tabulated quadrupole moment Q of +3886 mb (Stone, IAEA, INDC(NDS)-0833, 2021).", "The isomer shift is against NpAl₂, from the density at the nucleus by a straight line that is fitted to the measured shifts of 6 sites. So few sites, of which only one is in a metal, make the known error itself unsure. The one of Np(VI) was missed by 16 mm/s when it was left out of the fit. We haven't compared this nucleus's calculated couplings with measured ones.", "Spin–orbit coupling is left out, which can move the gradients at and beside Np. In our tests it moved some heavy elements' by next to nothing, and Bi's in Bi₂Se₃ by over half.", "The gradients are those of the magnetic state, whose order, uneven filling of the orbitals or slight distortion can give a site a gradient or an asymmetry that the structure's symmetry forbids.", "The line was fitted to shifts from −57 to +35 mm/s, so one outside that range may be further off.", "The remaining notes are on the crystal's structure and ground state.", "The ground state's moments on neptunium are the spins alone, without the orbital moments that spin–orbit coupling brings. The real moments on neptunium, and their order, may be quite different, or they may vanish.", "With spin–orbit coupling a gap in r²SCAN+U is usually too narrow, so it needn't be nearer the real one than the gap without.", "r²SCAN+U can choose the wrong magnetic order, or give one to a crystal that really has none."], "caution": "The crystal's structure or ground state is in some doubt; see the notes after the results.", "structure": {"cell": {"a": 5.568, "c": 10.53}, "sites": [["Sc", "2c", "1/3", "2/3", 0.25], ["Ac", "2b", 0, 0, 0], ["Np", "2d", "2/3", "1/3", 0.25], ["O", "12i", 0.0065, 0.3704, 0.6445]], "relaxed_in": "r²SCAN+U (U = 1 eV on Np)", "starting_structure": "a calculated one from the Alexandria database"}, "values": {"sites": {"Np": {"isomer_shift_mm_per_s": -62, "quadrupole_coupling_mm_per_s": null}}}, "ground_state": {"method": "r²SCAN+U", "program": "dft", "energy_above_hull_meV_per_atom": 0, "magnetic_order": "ferromagnetic", "kind_of_order_is_decided_in_this_method": false}, "notes_on_the_results": {"notes": ["At Np the calculation gives a quadrupole coupling eQVzz of +54.22 mm/s, from Vzz = +27.7 along c and η = 0, with Vzz in 10²¹ V/m².", "No quadrupole coupling is given as a value, since the f shell may be partly filled, and this calculation can't be relied on for which of its orbitals are filled.", "No hyperfine field is given, since at Np it usually comes mostly from the 5f electrons' orbital moment, which needs spin–orbit coupling.", "The remaining notes are on the crystal's structure and ground state.", "The magnetic order is undecided, since the lowest states are too close to rank with confidence.", "The gap depends on the order: in r²SCAN+U and on the same k-points, another state, with opposed spins and no net moment, has a gap that is 0.10 eV wider.", "The electrons with a U may settle in several states, and this is the lowest that a search found in this cell."]}, "run_times": {"this_property": ["r²SCAN single point (18 atoms, 48 k-points, spin-polarised): 66 s on 4 vCPUs (Intel Xeon).", "r²SCAN single point (18 atoms, 196 k-points, spin-polarised): 33 s on 16 vCPUs (Intel Xeon).", "r²SCAN single point with electric field gradients (18 atoms, 196 k-points, spin-polarised, 800 eV cutoff): 61 s on 16 vCPUs (Intel Xeon).", "Together these used 29 vCPU-minutes."]}}